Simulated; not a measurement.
{"formula": "BaSr4Ti5O15", "space_group": "P4/mmm", "property": "band gap", "method": {"name": "HSE06, without phonons or spin–orbit coupling, but for the values that name the coupling", "program": "dft", "known_error": "In our tests on 25 oxides of early transition metals to which it gave 2 to 4 eV, HSE06 missed the measured gap, mostly an edge of absorption, by 0.4 eV on average, and was usually too wide."}, "notes": ["Whether the gap is direct is left open, since the calculated cell is nearly 5 copies of a smaller one, whose bands it folds together."], "values": {"band_gap_eV": 3.29, "gap_type": null, "least_direct_gap_eV": null, "band_gap_with_spin_orbit_eV": 3.28}, "measured": ["Measured on Ba0.2Sr0.8TiO3 (alloy, Pm-3m): smallest direct gap 3.63 eV (film, optical transmission)."], "structure": {"cell": {"a": 3.925, "c": 19.623}, "sites": [["Ba", "1a", 0, 0, 0], ["Sr", "2g", 0, 0, 0.2023], ["Sr", "2g", 0, 0, 0.4007], ["Ti", "1d", 0.5, 0.5, 0.5], ["Ti", "2h", 0.5, 0.5, 0.1033], ["Ti", "2h", 0.5, 0.5, 0.3015], ["O", "1c", 0.5, 0.5, 0], ["O", "2e", 0, 0.5, 0.5], ["O", "2h", 0.5, 0.5, 0.2022], ["O", "2h", 0.5, 0.5, 0.4007], ["O", "4i", 0, 0.5, 0.1046], ["O", "4i", 0, 0.5, 0.3015]], "relaxed_in": "r²SCAN", "starting_structure": "a calculated one from the Materials Project"}, "ground_state": {"method": "r²SCAN", "program": "dft", "energy_above_hull_meV_per_atom": 3, "band_gap_eV": 2.23, "magnetic_order": "none"}, "notes_on_the_results": {"notes": ["The gap with spin–orbit coupling is HSE06's, less the 0.01 eV that the coupling takes from the gap in r²SCAN on this structure."]}, "run_times": {"this_property": ["HSE06 single point with band energies (25 atoms, 36 k-points, bands at 3 k-points): 31 s on 16 vCPUs (AMD EPYC).", "r²SCAN+SOC single point with band energies (25 atoms, 32 k-points, with a search for the band edges over many further k-points): 20 s on 16 vCPUs (AMD EPYC).", "Together these used 14 vCPU-minutes.", "Of these, the runs added for a study of the band edges with spin–orbit coupling (methods run: r²SCAN+SOC) used 5.3 vCPU-minutes.", "A calculation may also rest on runs that weren't added for it."]}}